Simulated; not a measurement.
{"reaction": "WCl(NMe2)5 → WCl(NMe2)4 + NMe2", "what": "Loss of NMe2 from chloropentakis(dimethylamido)tungsten as a radical, in the gas", "ligands": {"NMe2": "dimethylamido"}, "about": "Each species is calculated as one uncharged molecule in vacuum, in its lowest form found, whatever its form in a real solid, liquid or vapour. Molecules are chosen to fill series, and some have never been made.", "series": ["Loss of X from WClX5 as a radical, in the gas", "Loss of NMe2 from W(NMe2)ₙCl₆₋ₙ as a radical, in the gas"], "method": {"program": "The DFT code, in Gaussian basis sets, with all electrons and scalar relativity (X2C).", "structures": "Shapes, conformers and spins were searched with the learned potential OrbMol-v2. The lowest few of each spin were then relaxed in PBE0-D3(BJ), which also gave the harmonic vibrations. That used x2c-TZVPPall on C and H, and the energies' basis on other atoms.", "energies": "Single points on those structures, each with a search for lower electronic states, in x2c-TZVPPall (quadruple zeta from K on) with added diffuse functions, and with no counterpoise correction. Open shells are unrestricted, and so is a singlet where that lowers it. Each species has the spin that is lowest in ωB97M-V, which is the main method. ωB97M(2) is a double hybrid. Its second-order term can fail badly for a partly filled d shell, above all in the first row.", "thermal_terms": "An ideal gas at 1 bar, of rigid rotors with PBE0-D3(BJ)'s unscaled harmonic vibrations. The entropy of modes under about 100 cm⁻¹ is damped by Grimme's formula. Only one conformer counts, so entropies and free energies of floppy molecules are rough. All the methods share these terms, and the spin–orbit shift.", "charges_and_bond_orders": "Intrinsic charges and spin populations come from the DFT code's own form of intrinsic atomic orbitals, and bond orders are Wiberg–Mayer indices in similar orbitals.", "spin_orbit_coupling": "Its shift is that of self-consistent two-component PBE0, in a triple-zeta basis with spin–orbit core potentials on heavy atoms. A light degenerate radical has its first-order lowering instead, and a free F, Cl or Br atom has its hydride's shift plus that lowering (an atom's from the DFT code's built-in PBE atom)."}, "check_against_measurements": "This reaction counts as unchecked, as the check had too few cases like it. On 30 measured transition metals' bond enthalpies (nearly all to F, Cl or methyl, and none of them to Zr or Hf), ωB97M-V is off by a mean of 18 kJ/mol (4.8%), and passes the marks that were set beforehand.", "check_of_the_search": "Of 139 random reactions that were searched again, with 2.5 times the effort and other random starts, 0 of 263 species and 2 of 32 saddles came out over 4 kJ/mol lower. The largest fall in a barrier was 41 kJ/mol (13%). The reaction enthalpies moved by a mean of 0.1 kJ/mol (0.04%). That leaves out 1 whose repeat hadn't ended.", "products_less_reactants": {"enthalpy_at_298_K_kJ_per_mol": {"ωB97M-V": 168.6, "PBE0-D3(BJ)": 173.3, "r²SCAN-D4": 197.0, "ωB97M(2)": 214.2}, "agreement": "The 4 values agree on its sign. They span 46 kJ/mol, or 27% of ωB97M-V's.", "its_parts_kJ_per_mol": {"ωB97M-V electronic energy": 182.6, "spin–orbit shift": -1.5, "PBE0-D3(BJ) zero-point energy": -16.6, "heating to 298 K": 4.1}, "PBE0-D3(BJ)_entropy_at_298_K_J_per_mol_K": 222, "ωB97M-V_Gibbs_energy_at_1_bar_kJ_per_mol": {"298 K": 102, "500 K": 58, "700 K": 15}, "D3(BJ)_dispersion's_part_of_PBE0's_value_kJ_per_mol": 33.1}, "the_broken_bond_in_PBE0-D3(BJ)": {"ligand": "NMe2", "distances_Å": {"W–N": 2.006}, "bond_order": 0.92, "relaxed_force_constant_N_per_m": 294, "ligand's_intrinsic_charge_e": -0.21, "ligand's_Bader_charge_e": -0.4, "electronic_energy_to_part_the_unrelaxed_fragments_kJ_per_mol": 311, "their_relaxation_afterwards_kJ_per_mol": {"the rest": -122, "the ligand": -2}}, "ceilings_on_the_rate": {"method": "A rough ceiling, as no path was searched: the equilibrium constant, times the rate at which the two products would rejoin if every collision of hard spheres 5 Å across did so, and at most kT/h. A barrier to rejoining, a change of spin or the need to line up makes the real rate lower, perhaps by powers of ten. It's the forward rate alone, in the high-pressure limit, so a small molecule at a reactor's pressure can be far slower, and a surface far faster. The rates aren't checked against measurements, and an error of 10 kJ/mol changes one 8-fold at 300 °C. The methods share their entropies, whose error can be tenfold too, and isn't in the spread.", "200 °C": {"log10_of_the_rate_per_s": {"ωB97M-V": 2.7, "PBE0-D3(BJ)": 2.2, "r²SCAN-D4": -0.4, "ωB97M(2)": -2.3}, "spread_across_methods_in_powers_of_ten": 5.0, "in_ωB97M-V": {"set_by": "the products' parting", "ΔH_kJ_per_mol": 167, "log10_of_the_prefactor_of_exp(−ΔH/RT)_per_s": 21.2}}, "300 °C": {"log10_of_the_rate_per_s": {"ωB97M-V": 5.9, "PBE0-D3(BJ)": 5.5, "r²SCAN-D4": 3.3, "ωB97M(2)": 1.7}, "spread_across_methods_in_powers_of_ten": 4.2, "in_ωB97M-V": {"set_by": "the products' parting", "ΔH_kJ_per_mol": 166, "log10_of_the_prefactor_of_exp(−ΔH/RT)_per_s": 21.0}}, "400 °C": {"log10_of_the_rate_per_s": {"ωB97M-V": 8.1, "PBE0-D3(BJ)": 7.7, "r²SCAN-D4": 5.9, "ωB97M(2)": 4.6}, "spread_across_methods_in_powers_of_ten": 3.5, "in_ωB97M-V": {"set_by": "the products' parting", "ΔH_kJ_per_mol": 165, "log10_of_the_prefactor_of_exp(−ΔH/RT)_per_s": 20.9}}}, "species": [{"species": "WCl(NMe2)5", "name": "chloropentakis(dimethylamido)tungsten", "formula": "C10H30ClN5W", "spin": "singlet", "starts_relaxed": {"by the learned potential": 40, "by DFT, until clearly higher": 1}, "in_PBE0-D3(BJ)": {"bonds_to_the_centre": [{"ligand": "Cl", "count": 1, "distances_Å": {"W–Cl": 2.477}, "bond_order": 0.52, "relaxed_force_constant_N_per_m": 104, "ligand's_intrinsic_charge_e": -0.55}, {"ligand": "NMe2", "count": 4, "distances_Å": {"W–N": 2.006}, "bond_order": 0.92, "relaxed_force_constant_N_per_m": 294, "ligand's_intrinsic_charge_e": -0.21}, {"ligand": "NMe2", "count": 1, "distances_Å": {"W–N": 1.969}, "bond_order": 1.0, "relaxed_force_constant_N_per_m": 308, "ligand's_intrinsic_charge_e": -0.17}], "angles_degrees": {"Cl–W–N": [86, 87, 180], "N–W–N": [90, 93, 94, 172, 173]}, "centre's_charge_e": {"intrinsic": 1.58, "Bader": 2.71}, "dipole_moment_D": 4.46, "highest_filled_level_eV": -5.63, "orbital_gap_eV": 4.06, "zero_point_energy_kJ_per_mol": 1086.9, "entropy_at_298_K_J_per_mol_K": 691, "strongest_harmonic_infrared_bands_[cm⁻¹,km/mol]": [[544, 178], [994, 593], [2986, 513], [2994, 450], [3025, 240]], "atoms_Å": "W 0.000 0.000 0.000; Cl -0.673 0.058 -2.383; C 2.087 -2.200 -0.507; N 1.712 -0.812 -0.657; C 2.567 -0.204 -1.649; H 1.997 -2.742 -1.457; H 1.469 -2.697 0.237; H 3.137 -2.281 -0.195; H 2.374 0.861 -1.729; H 2.376 -0.646 -2.635; H 3.625 -0.367 -1.407; C -3.047 0.244 -0.052; N -1.792 0.818 0.373; C -2.015 2.193 0.759; H -2.938 -0.814 -0.269; H -3.394 0.732 -0.972; H -3.821 0.383 0.714; H -2.429 2.777 -0.074; H -1.094 2.664 1.091; H -2.747 2.247 1.576; C 1.923 2.302 0.421; N 0.762 1.827 -0.296; C 0.348 2.821 -1.256; H 2.350 1.529 1.053; H 1.664 3.165 1.050; H 2.704 2.640 -0.274; H 1.107 2.950 -2.040; H -0.581 2.536 -1.740; H 0.221 3.795 -0.766; C -0.988 -2.766 -1.014; N -0.826 -1.822 0.065; C -1.447 -2.343 1.261; H -2.047 -2.869 -1.289; H -0.446 -2.448 -1.899; H -0.636 -3.760 -0.708; H -2.480 -2.659 1.062; H -0.908 -3.230 1.622; H -1.471 -1.604 2.057; C 1.766 -0.606 2.409; N 0.535 -0.046 1.894; C -0.238 0.475 3.002; H 1.563 -1.498 3.016; H 2.441 -0.873 1.602; H 2.271 0.118 3.063; H 0.265 1.341 3.452; H -0.335 -0.284 3.790; H -1.231 0.769 2.680"}}, {"species": "WCl(NMe2)4", "name": "chlorotetrakis(dimethylamido)tungsten", "formula": "C8H24ClN4W", "spin": "doublet", "⟨S²⟩_in_ωB97M-V": 0.756, "starts_relaxed": {"by the learned potential": 32, "by DFT, until clearly higher": 1}, "in_PBE0-D3(BJ)": {"bonds_to_the_centre": [{"ligand": "Cl", "count": 1, "distances_Å": {"W–Cl": 2.462}, "bond_order": 0.54, "relaxed_force_constant_N_per_m": 116, "ligand's_intrinsic_charge_e": -0.56}, {"ligand": "NMe2", "count": 2, "distances_Å": {"W–N": 1.964}, "bond_order": 0.96, "relaxed_force_constant_N_per_m": 334, "ligand's_intrinsic_charge_e": -0.23}, {"ligand": "NMe2", "count": 2, "distances_Å": {"W–N": 1.945}, "bond_order": 1.04, "relaxed_force_constant_N_per_m": 359, "ligand's_intrinsic_charge_e": -0.2}], "angles_degrees": {"Cl–W–N": [86, 87, 177], "N–W–N": [92, 96, 117, 118, 124]}, "centre's_charge_e": {"intrinsic": 1.46, "Bader": 2.42}, "centre's_intrinsic_spin_population": 0.95, "dipole_moment_D": 4.53, "highest_filled_level_eV": -4.85, "orbital_gap_eV": 3.52, "zero_point_energy_kJ_per_mol": 867.6, "entropy_at_298_K_J_per_mol_K": 634, "strongest_harmonic_infrared_bands_[cm⁻¹,km/mol]": [[989, 514], [2986, 152], [2995, 520], [3004, 95], [3028, 102]], "atoms_Å": "W 0.000 0.000 0.000; Cl 0.781 0.155 -2.330; C -0.613 -1.303 2.591; N -0.727 -0.081 1.823; C -1.645 0.830 2.468; H 0.129 -1.968 2.152; H -1.572 -1.836 2.619; H -0.323 -1.091 3.628; H -1.249 1.184 3.430; H -2.598 0.328 2.682; H -1.850 1.690 1.836; C 2.417 -0.332 1.693; N 1.763 -0.688 0.446; C 2.688 -1.404 -0.409; H 2.804 -1.229 2.193; H 3.270 0.333 1.507; H 1.732 0.171 2.372; H 2.204 -1.732 -1.323; H 3.538 -0.769 -0.689; H 3.079 -2.276 0.129; C 0.249 2.808 0.991; N -0.219 1.949 -0.076; C -0.575 2.740 -1.235; H -0.522 3.524 1.306; H 1.116 3.393 0.655; H 0.553 2.233 1.865; H -0.981 2.114 -2.025; H 0.297 3.269 -1.641; H -1.326 3.490 -0.955; C -1.090 -2.268 -1.668; N -1.331 -1.259 -0.665; C -2.742 -1.049 -0.440; H -0.029 -2.498 -1.746; H -1.626 -3.187 -1.401; H -1.429 -1.942 -2.659; H -3.245 -0.707 -1.354; H -3.227 -1.982 -0.124; H -2.910 -0.300 0.334"}}, {"species": "NMe2", "name": "dimethylaminyl radical", "formula": "C2H6N", "smiles": "C[N]C", "spin": "doublet", "⟨S²⟩_in_ωB97M-V": 0.754}], "run_times": ["search over shapes, conformers and spins, with the learned potential OrbMol-v2, 3 runs (9 to 47 atoms): 11 to 1,284 s each on 4 vCPUs (AMD EPYC).", "PBE0-D3(BJ) relaxations and vibrations, in the DFT code (47 atoms): 763 s on 32 vCPUs (AMD EPYC).", "single points in four functionals, with PBE0's charges and bond orders, in the DFT code (47 atoms): 462 s on 32 vCPUs (Intel Xeon).", "PBE0-D3(BJ) relaxations and vibrations, in the DFT code (38 atoms): 4,354 s on 16 vCPUs (AMD EPYC).", "single points in four functionals, with PBE0's charges and bond orders, in the DFT code (38 atoms): 579 s on 16 vCPUs (AMD EPYC).", "PBE0-D3(BJ) relaxations and vibrations, in the DFT code (9 atoms): 16 s on 4 vCPUs (AMD EPYC).", "single points in four functionals, with PBE0's charges and bond orders, in the DFT code (9 atoms): 31 s on 4 vCPUs (AMD EPYC).", "PBE0 single points without and with spin–orbit coupling, in the DFT code, 2 runs (38 to 47 atoms): 73 to 235 s each on 16 vCPUs (AMD EPYC).", "PBE0 single points without and with spin–orbit coupling, in the DFT code (9 atoms): 23 s on 4 vCPUs (AMD EPYC).", "PBE0-D3(BJ) single points of the two unrelaxed fragments, in the DFT code (38 atoms): 82 s on 16 vCPUs (Intel Xeon)."]}